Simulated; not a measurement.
{"formula": "ThPb3", "space_group": "Pm-3m", "property": "relaxed structure and formation energy", "method": {"name": "r²SCAN", "program": "our DFT code", "known_error": "On alloys and other crystals with few anions or none in our tests, it missed measured formation enthalpies by 0.05 eV per atom and volumes by 1.5% on average. Its competing phases and elements may have used any of our builds. Put on one zero, their energies agreed within 0.13 meV per atom in nine of ten, but about one magnetic run in fifty ended in another state."}, "notes": ["A learned potential took the relaxation's first steps, and DFT finished it. No distortion of lower symmetry was looked for, except any that an order of spins or orbitals brings, so the crystal may be unstable against one.", "The values with spin–orbit coupling rest on a further run, with no atom moved. All the others leave it out. In our tests on ThN and ThTe, the coupling raised the formation energy by 0.01 eV per atom in our DFT code, but by 0.06 and 0.03 in VASP.", "The hull is built from a list of measured and predicted phases of these elements, in the same method. Most of those were relaxed by a learned potential and then loosely by DFT, which in a few left the potential's cell as it was.", "In our tests the cohesive energies of Th to Cm missed by up to 1 eV per atom.", "Without spin–orbit coupling, which lowers free atoms of Tl, Pb, Bi and Po, the cohesive energy is too high.", "The states at the Fermi level are averaged over about 0.1 eV.", "The formation energy is relative to fcc Th and fcc Pb.", "Our list of phases has no other structure of this formula, so none was compared.", "Thorium has no stable isotope, so this crystal is radioactive."], "caution": "Some of these results are doubtful; see the notes after them.", "structure": {"cell": {"a": 4.894}, "sites": [["Th", "1a", 0, 0, 0], ["Pb", "3c", 0, 0.5, 0.5]], "relaxed_in": "r²SCAN", "before_relaxation": {"source": "a measured one from the Crystallography Open Database", "space_group": "Pm-3m", "cell": {"a": 4.859}, "sites": [["Th", "1a", 0, 0, 0], ["Pb", "3c", 0, 0.5, 0.5]]}}, "values": {"formation_energy_eV_per_atom": -0.322, "energy_above_hull_meV_per_atom": 0, "cohesive_energy_eV_per_atom": 3.92, "band_gap_eV": 0.0, "states_at_fermi_level_per_eV_per_atom": 0.76, "unenhanced_sommerfeld_coefficient_mJ_per_K2_per_mol_of_atoms": 1.78, "density_g_per_cm3": 12.09, "volume_Å3_per_atom": 29.31, "magnetic_order": "none", "formation_energy_with_spin_orbit_eV_per_atom": -0.361, "band_gap_with_spin_orbit_eV": 0.0, "states_at_fermi_level_with_spin_orbit_per_eV_per_atom": 0.95, "dimensions_of_bonding": 3, "is_polar": false, "nearest_neighbours_Å": {"Th–Pb": 3.46}, "neighbours": {"Th": "12 Pb at 3.46 Å [cuboctahedron]", "Pb": "4 Th at 3.46 Å and 8 Pb at 3.46 Å [cuboctahedron]"}, "lowest_mixture_of_other_formulas": [{"formula": "ThPb2", "space_group": "Cmmm", "share_of_atoms": 0.75, "formation_energy_eV_per_atom": -0.429, "structure_is_by_analogy": true}, {"formula": "Pb", "share_of_atoms": 0.25}], "energy_above_that_mixture_meV_per_atom": 0}, "measured": ["Measured at an unlisted temperature: a = 4.859 Å (Palenzona et al., Journal of the Less-Common Metals 92, 85, 1983; COD 1538939). The relaxed volume is 2.2% larger.", "The measured superconducting critical temperature is 5.55 K (quoted by Iyo et al., Scientific Reports, 2015).", "Measured: band gap 0 eV (AuCu3 type, a metal, no gap).", "Measured: density 12.38 g/cm³ (L12, 298 K, X-ray powder diffraction).", "Measured: density 12.31 g/cm³ (L12, X-ray density, X-ray powder diffraction).", "Measured: volume 28.68 Å³/atom (diffraction).", "Measured: volume 28.61 Å³/atom (diffraction)."], "notes_on_the_results": {"notes": ["The relaxed crystal is itself among the listed phases, one from the Materials Project, and the Materials Project or the COD lists a sample in its space group.", "No lower state came from starting with parallel or opposed spins.", "Spin–orbit coupling's change in the states at the Fermi level is so large that it may come from a sharp peak in the density of states, and is then unreliable."]}, "run_times": {"relaxation_and_ground_state": ["Our DFT code, r²SCAN single point, 10 runs: from 4 s (4 atoms, 5×5×5 k-mesh, spin-polarised) to 12 s (8 atoms, 250 k-points, spin-polarised, light settings) on 4 vCPUs (AMD EPYC), summing to 67 s.", "Our DFT code, r²SCAN relaxation, 2 runs (4 atoms, 4 steps): 7 s (500 k-points) and 12 s (2,048 k-points) on 4 vCPUs (AMD EPYC).", "Our DFT code, r²SCAN single point with band energies (4 atoms, 500 k-points, bands at 85 k-points): 7 s on 4 vCPUs (AMD EPYC).", "Our DFT code, r²SCAN single point with density of states (4 atoms, 1,372 k-points): 7 s on 4 vCPUs (AMD EPYC).", "Our DFT code, r²SCAN+SOC single point with density of states (4 atoms, 1,372 k-points): 6 s on 16 vCPUs (AMD EPYC).", "Together these used 8.3 vCPU-minutes."]}}